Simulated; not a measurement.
{"property": "capture of carriers at a defect's level", "host": "α-quartz SiO₂", "formula": "SiO2", "space_group": "P3_221", "defect": "Au on a site of Si", "symbol": "Au_Si", "level": "(-2/-3)", "series": ["Capture at the levels of Au_Si in α-quartz SiO₂", "Capture at the (-2/-3) level of Au_Si in α-quartz SiO₂, alone and with a neighbouring defect", "Capture at the (-2/-3) level of defects on a site of Si in α-quartz SiO₂", "Capture at the (-2/-3) level of Au on a cation's site, in several hosts"], "method": "Every value is calculated by DFT, and not measured, in our plane-wave PAW DFT code. Each is under its method's name: the screened hybrid HSE06; DD-r²SCAN, which is r²SCAN with a share of 1/ε∞ = 0.417 of unscreened exact exchange; the middle-range hybrid HISS; or plain r²SCAN, whose gap is too narrow. The cell has 144 sites, on r²SCAN's lattice, with one mean-value k-point and smooth cutoffs centred on 510 eV (HSE06 and HISS) and 540 eV (DD-r²SCAN and r²SCAN). Each charge's start came from a search of many sites, shapes and spins in r²SCAN and HSE06. HSE06 relaxed those starts. To find two states that a downhill path joins, one charge's structure is then given the other charge and relaxed. Each method relaxed both states at those spins, and followed each along the line through the minima, with closed shells kept unpolarised. Lower electronic states were searched for at both minima's structures, and not at the other points. The points take a looser SCF tolerance than the default, which moved a test's energy by under 0.2 meV. Where the carrier leaves its orbital on the defect, the difference of the two curves is extended as a straight line. Levels have Kumagai and Oba's correction (Phys. Rev. B 89, 195205), and count from that method's own band edges. The ions beyond the cell are added, as a second vibration that a point charge displaces, to the relaxation energies, Huang–Rhys factors, light, barriers and cross-sections. Cross-sections follow Alkauskas, Yan and Van de Walle (Phys. Rev. B 90, 075202), on each method's anharmonic curves. All take HSE06's electron–phonon coupling with the bands within 26 meV of the edge, uncorrected for the cell's charge, and a point charge's Sommerfeld factor at HSE06's harmonic mean mass. That analysis is by our own code. There is no spin–orbit coupling, dispersion term, vibrational entropy or narrowing of the gap by vibrations.", "lab_check": {"result": "This kind missed most of the marks that were set before it was compared with measurements. Only its levels passed. The figures are HSE06's, mostly for Si, Ge and GaN, and no gate oxide or silicon nitride was checked.", "levels": "Passed in HSE06 and DD-r²SCAN, and missed in the other two. 55 of 57 were found, and missed by 0.13 eV on average (10% of the gap), and by up to 0.67. DD-r²SCAN's missed by 0.13, HISS's by 0.18 and r²SCAN's by 0.28. Differences within a host missed by 0.14 eV, which is 90% of their mean size, though those over 0.2 eV had the right sign in 93% of pairs. The only three in oxides (Ga₂O₃ and ZnO) were all about 0.4 eV too shallow (34 to 71% of their depth). HSE06's gaps of GaN and AlN are 8% too narrow, and the other hybrids' 5 to 16% too wide. Oxides' gaps may be further off.", "relaxation_energies": "Missed. 20 were too large by 0.17 eV on average (53% of the measured mean), as an offset and not a factor, and the other hybrids' were larger still. In GaN about 0.07 eV of that comes from how the measured ones are defined. Changes within a host were good to 28%, and those over 0.1 eV had the right sign in 96% of pairs. Ten phonon energies were 37% too low, largely as they leave out the ions beyond the cell.", "light": "Missed. All 16 energies were too low, by 0.45 eV on average (17%; DD-r²SCAN's missed by 12% and HISS's by 11%) and by up to 1.3 in ZnO, though changes over 0.2 eV within a host all had the right sign. Ten widths in GaN were within 11% on average, but their order was unreliable.", "cross_sections": "Missed badly. 30 of 44 got a value. The 16 that release under three times their relaxation energy were off by a median factor of 10, and by up to 10⁵. The other 14 were off by a median factor of about 6,000, and by up to 10¹⁰ or more, nearly all too low, as were all 7 at attractive centres.", "barriers": "Missed. The cross-sections' own had a value for only 11, which missed by 0.02 eV on average, or as much as their size. Of the 16 classical barriers on the curves, 8 were under 0.1 eV, and the rest were 0.12 to 2.3 eV. So a high barrier or a small cross-section here doesn't show that the real capture is slow."}, "known_error": "A random sample, of 69 levels of 25 defects, was repeated in HSE06 in a cell about twice as large, at one k-point. In gaps over 2 eV the levels moved by 0.3% of the gap on average, the relaxation energies by 1.5% of their mean and the barriers by 5% of theirs. In narrower gaps those were 1.3%, 7% and 27%, the last mostly in a few cases. Cross-sections typically moved under twofold, but at worst by over 10⁵ (in Ge). By the later, fuller set of those repeats, about one in nine distances between the minima, and one in seven Huang–Rhys factors, moved by 10% or more. Searching 26 crossings in all coordinates changed their barriers by about 20% of their mean, and lowered 5 by over 0.1 eV. In a small cell, VASP's HSE06 repeated 172 sums of the two relaxation energies to 0.3% of their mean in the wider gaps, and to 0.5% in the narrower. In one more it ended in another electronic state, and was 55% higher. A barrier that rests on an extended curve is rough. Searching 47 defects again, with three times the random moves, found a state that was over 0.1 eV lower at 5 of their 154 stable charges (3%), all in oxides.", "definitions": "Q is the mass-weighted distance along the straight line from the higher charge's minimum (x = 0) to the lower's (x = 1). A charge's relaxation energy is its energy at the other's structure above its own minimum. Its phonon energy is from the cell's curvature along Q about that minimum, and its Huang–Rhys factor counts the phonons in its relaxation. A barrier on the curves is the least classical energy at which the two states meet, with the carrier at its band's edge. Tunnelling or a crossing off the line can make a real activation energy far lower, and a repulsive centre's field adds to it. Marcus's is (released − λ)²/4λ, for the mean relaxation energy λ, where the two are within twofold. A capture is inverted if it releases more than the final charge's relaxation energy. Light's energies are vertical ones, between the level and that band's edge. They're given where they lie in the gap and both charges keep the carrier on the defect, and don't show that it glows. A width is at half height, for a Gaussian. It takes one vibration along the line for all those in the cell, and so is narrower than they would give wherever soft and stiff ones both take part. A cross-section is for direct capture by many phonons alone, into one final structure, and is the coefficient over √(3kT/m), with the density-of-states mass. It leaves out capture through excited or hydrogen-like states, other vibrations, Auger capture and light, so a real one can be far larger. The carrier is taken to be in its band, though many oxides trap holes by themselves. A host's atom between the sites, with an empty site beside it, has sometimes just swung aside by about 1 Å, with its bonds whole. A small v is a vacancy.", "notes_with_values_in_HSE06_unless_they_name_another_method": ["Some of these results are doubtful; see the notes after them."], "band_gap_eV": {"HSE06": 7.82, "DD-r²SCAN": 10.58, "HISS": 8.97, "r²SCAN": 6.61}, "level_above_valence_band_eV": {"HSE06": 6.58, "DD-r²SCAN": 8.5, "HISS": 7.52, "r²SCAN": 5.67}, "distance_between_the_minima_u½Å": {"HSE06": 6.9, "DD-r²SCAN": 15.87, "HISS": 15.69, "r²SCAN": 6.3}, "longest_move_of_an_atom_Å": {"HSE06": 0.72, "DD-r²SCAN": 1.29, "HISS": 1.28, "r²SCAN": 0.58}, "part_of_each_relaxation_energy_from_ions_beyond_the_cell_eV": 0.33, "states": [{"charge": -2, "net_spin_μB": 1, "structure_in_HSE06": "One Au lies 0.42 Å from a 4-fold site of Si, with 4 O at 2.01 to 2.23 Å.", "relaxation_energy_eV": {"HSE06": 1.34, "DD-r²SCAN": 1.53, "HISS": 1.52, "r²SCAN": 1.23}, "phonon_energy_meV": {"HSE06": 14, "DD-r²SCAN": 19, "HISS": 19, "r²SCAN": 14}, "Huang_Rhys_factor": {"HSE06": 74.0, "DD-r²SCAN": 67.0, "HISS": 65.0, "r²SCAN": 65.0}}, {"charge": -3, "net_spin_μB": 0, "structure_in_HSE06": "One Au lies 0.73 Å from a 4-fold site of Si, with 4 O at 2.03 to 2.63 Å and 1 Si at 2.57 Å.", "relaxation_energy_eV": {"HSE06": 1.53, "DD-r²SCAN": 1.64, "HISS": 1.6, "r²SCAN": 1.36}, "phonon_energy_meV": {"HSE06": 17, "DD-r²SCAN": 17, "HISS": 18, "r²SCAN": 17}, "Huang_Rhys_factor": {"HSE06": 73.0, "DD-r²SCAN": 79.0, "HISS": 75.0, "r²SCAN": 64.0}}], "electron_capture": {"reaction": "Au_Si(-2) + e⁻ → Au_Si(-3)", "centre": "repulsive", "energy_released_eV": {"HSE06": 1.24, "DD-r²SCAN": 2.08, "HISS": 1.45, "r²SCAN": 0.94}, "barrier_on_the_curves_eV": {"HSE06": 0.02, "HISS": 0.01, "r²SCAN": 0.03}, "Marcus's_barrier_eV": {"HSE06": 0.01, "DD-r²SCAN": 0.04, "HISS": 0.0, "r²SCAN": 0.02}, "emitted_light_eV": {"DD-r²SCAN": 0.44}, "absorbed_light_that_frees_the_carrier_eV": {"HSE06": 2.58, "DD-r²SCAN": 3.61, "HISS": 2.97, "r²SCAN": 2.18}, "doubts_on_the_cross_section": "The coupling along the line is very weak, as it is where symmetry forbids it, so other vibrations, or a band just past the edge, may carry the capture. A point charge overstates the repulsion of so heavy or weakly screened a carrier.", "direct_multiphonon_cross_section_at_300_K_cm²": {"HSE06": "under 1e-24", "r²SCAN": "under 1e-24"}, "in_HSE06": {"coupling_eV_per_u½Å": 0.001, "coupling_taken_at": "Au_Si(-3)", "Sommerfeld_factor_at_300_K": 1.3e-08}}, "hole_capture": {"reaction": "Au_Si(-3) + h⁺ → Au_Si(-2)", "centre": "attractive", "energy_released_eV": {"HSE06": 6.58, "DD-r²SCAN": 8.5, "HISS": 7.52, "r²SCAN": 5.67}, "barrier_rests_on_an_extended_curve_in": "HSE06, DD-r²SCAN, HISS and r²SCAN", "barrier_on_the_curves_eV": {"HSE06": "over 2.5", "DD-r²SCAN": "over 2.5", "HISS": "over 2.5", "r²SCAN": "over 2.5"}, "Marcus's_barrier_eV": {"HSE06": "over 2.5", "DD-r²SCAN": "over 2.5", "HISS": "over 2.5", "r²SCAN": "over 2.5"}, "emitted_light_eV": {"HSE06": 5.24, "DD-r²SCAN": 6.97, "HISS": 6.0, "r²SCAN": 4.43}, "its_width_at_0_K_eV": {"HSE06": 0.54, "DD-r²SCAN": 0.53, "HISS": 0.53, "r²SCAN": 0.53}, "absorbed_light_that_frees_the_carrier_eV": {"DD-r²SCAN": 10.14}, "doubts_on_the_cross_section": "In HSE06 the capture releases over three times its relaxation energy, where one vibration gives far too little, and other routes usually take over. An attractive centre often captures much faster through its hydrogen-like states.", "direct_multiphonon_cross_section_at_300_K_cm²": {"HSE06": "under 1e-24", "r²SCAN": "under 1e-24"}, "in_HSE06": {"coupling_eV_per_u½Å": 0.012, "coupling_taken_at": "Au_Si(-2)", "Sommerfeld_factor_at_300_K": 190.0}}, "agreement_between_methods": {"the_level_lies": {"in the gap's upper half": "HSE06, DD-r²SCAN, HISS and r²SCAN"}, "the_lower_barrier_on_the_curves_is": {"the electron's": "HSE06, DD-r²SCAN, HISS and r²SCAN"}, "the_electron's_capture_is": {"not inverted": "HSE06, HISS and r²SCAN", "inverted": "DD-r²SCAN"}, "the_hole's_capture_is": {"inverted": "HSE06, DD-r²SCAN, HISS and r²SCAN"}, "range_of_λ_among_the_hybrids_as_percent_of_its_mean": 10}, "atoms_in_HSE06": {"orbital_that_takes_the_carrier": "By Löwdin's projections at x = 0.43 and one k-point, which can make like atoms differ, it has 57% on Au1 (mostly d), 12% on O3 (mostly p), 8% on O4 (mostly p) and 5% on O1 (mostly p), and 0% on the half of the atoms that is furthest from the defect.", "bonds_and_near_distances_that_change_most_Å_from_-2_to_-3": ["Au1–O4 2.226 → 2.627", "Si1–Au1 2.889 → 2.573", "O3–Au1 2.209 → 2.486", "Si1–O5 1.620 → 1.655", "Si3–O4 1.554 → 1.531", "Si2–O7 1.649 → 1.670"], "columns": "atom | place at x = 0, in Å from the defect's middle | move to x = 1, in Å | moments at x = 0 and 1, in μB | Bader charges likewise", "nearest_atoms": ["Au1 | 0.00 0.00 0.00 | 0.21 -0.04 -0.27 | 0.61 0.00 | 0.97 0.46", "O1 | 1.23 0.97 1.27 | 0.20 -0.03 -0.25 | 0.06 0.00 | -1.42 -1.46", "O2 | -0.73 -1.30 -1.38 | -0.08 0.00 -0.11 | 0.04 0.00 | -1.43 -1.44", "O3 | -0.61 1.98 -0.76 | -0.52 0.07 0.49 | 0.10 0.00 | -1.49 -1.58", "O4 | -1.32 -0.84 1.59 | 0.02 0.12 0.19 | 0.10 0.00 | -1.50 -1.59", "Si1 | 0.46 -2.27 -1.73 | 0.02 0.08 0.07 | 0.02 0.00 | 3.32 3.29", "Si2 | -1.79 2.18 -1.74 | -0.13 0.03 0.17 | 0.01 0.00 | 3.31 3.30", "Si3 | -2.75 -0.36 1.96 | -0.01 0.05 0.06 | 0.01 0.00 | 3.32 3.30", "O5 | -0.19 -3.63 -2.31 | 0.05 0.02 0.07 | 0.00 0.00 | -1.68 -1.68", "O6 | -1.26 2.77 -3.18 | 0.18 -0.08 0.27 | 0.00 0.00 | -1.68 -1.68", "O7 | -2.86 3.28 -1.14 | -0.14 0.17 -0.15 | 0.01 0.00 | -1.68 -1.68"]}, "curves_in_HSE06": {"columns": "x | Q in u½Å | the cell's energy in eV above its own minimum, of Au_Si(-2) | of Au_Si(-3). Brackets mark a point that the curve leaves out, as one charge's electrons are changing their state there or before it, and a dash one that wasn't obtained.", "points": ["-1.10 | -7.61 | 2.630 | (5.359)", "-0.87 | -6.00 | 1.442 | 4.016", "-0.63 | -4.38 | 0.663 | 2.976", "-0.37 | -2.53 | 0.185 | 2.087", "0.00 | 0.00 | 0.000 | 1.195", "0.14 | 0.99 | 0.022 | 0.913", "0.29 | 1.97 | 0.084 | 0.662", "0.43 | 2.96 | 0.185 | 0.443", "0.57 | 3.94 | 0.325 | 0.261", "0.71 | 4.93 | 0.507 | 0.121", "0.86 | 5.91 | 0.735 | 0.032", "1.00 | 6.90 | 1.011 | 0.000", "1.30 | 8.99 | 1.777 | 0.163", "1.57 | 10.86 | 2.704 | 0.626", "1.84 | 12.68 | 3.877 | 1.423", "2.10 | 14.52 | (5.376) | 2.622"]}, "host_crystal": {"primitive_cell_Å": ["4.9192 0.0000 0.0000", "-2.4596 4.2602 0.0000", "0.0000 0.0000 5.4160"], "supercell_matrix": [[-2, 1, 0], [-2, -3, 0], [2, 1, 2]], "nearest_image_Å": 13, "means_over_directions_in_r²SCAN": {"optical_permittivity": 2.4, "static_permittivity": 4.5, "mean_longitudinal_optical_phonon_meV": 124}, "masses_of_one_band_and_valley_in_HSE06": {"electron": {"density_of_states": 0.49, "harmonic_mean": 0.49}, "hole": {"density_of_states": 4.2, "harmonic_mean": 3.0}}}, "notes_on_the_results": {"notes_with_values_in_HSE06_unless_they_name_another_method": ["This Au_Si(-2) lies 0.03 eV above the lowest that was found at that charge. The level between the two charges' lowest states is at 6.61 eV from the valence band's edge.", "In HSE06, DD-r²SCAN, HISS and r²SCAN the charge correction of Au_Si(-3) is large or fits poorly, so the level is less sure.", "In HSE06 an atom moves by over 0.6 Å, so one straight vibration describes the change only roughly.", "In DD-r²SCAN and HISS an atom ended over 0.25 Å from its start, so the values are for another structure than HSE06's.", "In DD-r²SCAN and HISS a curve has a hump between the minima, so the straight line is a poor path, and its barriers, phonon energies and cross-sections may be far off.", "A level that involves a strongly relaxed state can depend on the cell. "]}, "run_times": ["HSE06 relaxation and search for lower electronic states in our DFT code, 3 runs (144 atoms): 19 to 25 s each on one H100.", "HSE06 in our DFT code: both charges' relaxations, the points of both curves, and the searches for lower electronic states (144 atoms): 149 s on one H100.", "HSE06 relaxation of the perfect supercell, and band edges in the primitive cell, in our DFT code (144 atoms): 15 s on one H200.", "HSE06 electron–phonon couplings with the band edges in our DFT code (144 atoms): 115 s on one H100.", "DD-r²SCAN in our DFT code: both charges' relaxations, the points of both curves, and the searches for lower electronic states (144 atoms): 292 s on one H100.", "DD-r²SCAN relaxation of the perfect supercell, and band edges in the primitive cell, in our DFT code (144 atoms): 14 s on one H200.", "HISS in our DFT code: both charges' relaxations, the points of both curves, and the searches for lower electronic states (144 atoms): 227 s on one H100.", "HISS relaxation of the perfect supercell, and band edges in the primitive cell, in our DFT code (144 atoms): 24 s on one H200.", "r²SCAN in our DFT code: both charges' relaxations, the points of both curves, and the searches for lower electronic states (144 atoms): 737 s on 32 vCPUs (AMD EPYC 9755).", "r²SCAN relaxation of the perfect supercell, and band edges in the primitive cell, in our DFT code (144 atoms): 10 s on 32 vCPUs (AMD EPYC)."]}